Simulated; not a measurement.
{"formula": "Sr2TeSe", "space_group": "P4/mmm", "property": "band gap", "method": {"name": "HSE06, without phonons or spin–orbit coupling, but for the values that name the coupling", "program": "dft", "known_error": "In our tests on 150 semiconductors to which it gave 1 to 4 eV, HSE06 missed the measured gap by 0.3 eV on average, and was up to about 1 eV too narrow in ionic ones."}, "notes": ["The change that spin–orbit coupling makes to the gap is from HSE06 made self-consistent with it.", "In our tests on 16 gaps under 4 eV, HSE06 with the coupling was 0.2 eV narrower than measured on average, and it can be 1 eV narrower in an ionic crystal."], "caution": "The crystal's structure or ground state is in some doubt; see the notes after the results.", "structure": {"cell": {"a": 4.575, "c": 6.471}, "sites": [["Sr", "1a", 0, 0, 0], ["Sr", "1d", 0.5, 0.5, 0.5], ["Te", "1b", 0, 0, 0.5], ["Se", "1c", 0.5, 0.5, 0]], "relaxed_in": "r²SCAN+rVV10", "starting_structure": "a calculated one from the Alexandria database"}, "values": {"band_gap_eV": 2.66, "gap_type": "direct", "valence_top_at": "Γ", "conduction_bottom_at": "Γ", "least_direct_gap_eV": 2.66, "band_gap_with_spin_orbit_eV": 2.41, "least_direct_gap_with_spin_orbit_eV": 2.41}, "ground_state": {"method": "r²SCAN+rVV10", "program": "dft", "energy_above_hull_meV_per_atom": 43, "band_gap_eV": 2.26, "band_gap_with_spin_orbit_eV": 2.03, "magnetic_order": "none"}, "notes_on_the_results": {"notes": ["The remaining notes are on the crystal's structure and ground state.", "Another structure of this formula, one from Alexandria in space group R-3m, lies 26 meV per atom below the crystal."]}, "run_times": {"this_property": ["HSE06 single point with band energies (4 atoms, 64 k-points, bands at 1 k-point): 11 s on 16 vCPUs (AMD EPYC).", "HSE06 single point (4 atoms, 32 k-points): 6 s on 16 vCPUs (AMD EPYC).", "HSE06+SOC single point (4 atoms, 32 k-points): 21 s on 16 vCPUs (AMD EPYC).", "Together these used 10 vCPU-minutes."]}}